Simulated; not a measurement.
{"formula": "Sr4Ag3In", "space_group": "Pmm2", "property": "optical response and colour of a metal", "method": {"name": "r²SCAN", "program": "dft", "known_error": "In our tests on 21 metals, its reflectance near 633 nm missed the measured one by 4 percentage points in the median, but by 19 to 28 in copper, TiN and AuAl₂, and in an earlier test by 38 in VN."}, "notes": ["The spectrum is that of independent particles, without local fields or spin–orbit coupling. The free electrons' damping isn't calculated, but taken as 0.1 eV. The transitions between bands are smeared by 0.1 eV, and their lifetimes, which would smooth peaks and dips, are left out.", "A reflectance is a flat surface's at normal incidence, and the colour is that of its mirror reflection in daylight. They and ε are means over polarisations. The film is free-standing and has that mean ε, and the sunlight is AM1.5G. The sphere is far smaller than the wavelength, and a value for a range is a mean over photon energy.", "r²SCAN puts the filled d bands of Ag too high, so any transitions from them begin too low, in a true metal by some tenths of an eV.", "The lowest plasmon is taken as the first energy at which ε₁ rises through zero with an ε₂ under 2, or under 5 if that zero is sharp. The strongest peak of energy loss can lie far higher. Over 8 eV ε₁ often grazes zero, so the plasmon can be many eV wide, and another zero could have counted. Its energy hasn't been tested against measurement."], "structure": {"cell": {"a": 4.445, "b": 4.897, "c": 12.04}, "sites": [["Sr", "1a", 0, 0, 0], ["Sr", "1b", 0, 0.5, 0.2896], ["Sr", "1c", 0.5, 0, 0.5036], ["Sr", "1d", 0.5, 0.5, 0.7796], ["Ag", "1a", 0, 0, 0.707], ["Ag", "1b", 0, 0.5, 0.5759], ["Ag", "1c", 0.5, 0, 0.2102], ["In", "1d", 0.5, 0.5, 0.0744]], "relaxed_in": "r²SCAN", "starting_structure": "a calculated one from the Alexandria database"}, "values": {"unscreened_plasma_energy_of_free_electrons_eV": 3.09, "least_unscreened_plasma_energy_over_polarisations_eV": 2.47, "polarisation_of_plasmon_and_onset": "along b", "lowest_plasmon_eV": 8.81, "interband_onset_eV": null, "reflectance_percent": {"450 nm": 49, "550 nm": 62, "633 nm": 63, "650 nm": 64}, "permittivity_at_633_nm": {"ε1": -7.5, "ε2": 8.9}, "interband_ε2": {"0.5 eV": 77, "0.75 eV": 46, "1 eV": 27, "1.25 eV": 19, "1.5 eV": 15, "2 eV": 8.6, "3 eV": 4.6, "5 eV": 3.1}, "plasmonic_quality_−ε1/ε2_at_633_nm": 0.84, "colour_CIELAB": {"L*": 82, "a*": -3, "b*": 9, "C*": 10}, "sunlight_absorbed_by_an_opaque_piece_percent": 35, "daylight_through_a_10_nm_film_percent": 47, "width_of_hyperbolic_range_eV": 0.0, "absorption_of_a_small_sphere_in_water_um2_per_um3": {"400 to 700 nm": 43, "700 to 1350 nm": 6.6}, "mean_interband_ε2_from_800_to_2500_nm": 33}, "ground_state": {"method": "r²SCAN", "program": "dft", "energy_above_hull_meV_per_atom": 27, "magnetic_order": "none"}, "notes_on_the_results": {"notes": ["The free electrons' plasma energy is 3.09 eV (3.2 along a, 3.6 along b and 2.5 along c). The plasmon is given for light polarised along b, where the crystal conducts best. That polarisation's ε₁ first rises through zero at 4.50 eV, but with an ε₂ of 3.0 that is too damped to count as a plasmon. With such a loss a zero counts only if its width is under a fifth of its energy, and this one's width is more than that energy. The lowest zero that is sharp, or has little loss, is the plasmon at 8.81 eV. By axis, the lowest plasmons are: 4.20 eV along a, none under 8 eV (a zero at 4.50 eV is too damped) along b and 4.46 eV (a zero at 0.26 eV is too damped) along c.", "Up to 8 eV, the mean ε₂ of the transitions between bands has a local peak of 3.4 at 5.3 eV. For light polarised along b, the ε₂ of the transitions between bands is already over 1 at 0.3 eV, the lowest energy that is looked at, so no onset is given. A clear window, in which it stays under 1 just above the plasmon, is looked for only where the plasmon lies under 5 eV.", "At 633 nm, depending on the polarisation, it reflects 59% along a, 67% along b and 63% along c, a contrast of 8 points.", "Between 0.5 and 5 eV, a small sphere of it in water absorbs with its most prominent peak at 3.61 eV, where its cross-section for each volume is 106 μm² per μm³ and ε is −2.5 + 2.6i for the polarisation that absorbs most. The sphere's plasmon needs ε₁ near −3.5 and a small ε₂.", "From 4.90 eV to 6.14 eV, ε₁ is negative for one polarisation and positive for another, and that is the widest of several such stretches. But to count as hyperbolic it has to be larger in size than ε₂ in both, and no such range is 0.05 eV wide. Within that stretch it comes nearest at 5.43 eV, where ε is 0.68 + 3.1i along a, −0.72 + 3.2i along b and −0.21 + 3.6i along c."]}, "run_times": {"this_property": ["r²SCAN single point with independent-particle optics (8 atoms, 240 k-points, 91 empty bands, k·p interpolation between the k-points): 44 min on 4 vCPUs (AMD EPYC)."]}}